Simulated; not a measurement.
{"material": "amorphous SiO₂/largely crystalline HfO₂ with an oxide layer of 50% La and 50% Mg", "family": "dipole layers between amorphous silica and largely crystalline hafnia", "design": {"dopant": "La", "codopant": "Mg", "share": 50}, "added_cations_1e14_per_cm2": {"La": 3.63, "Mg": 3.63}, "method": "Learned potentials made this structure. NEP89 quenched the two films, and PET-MAD relaxed them, and then, with every mass set to 25 u, melted the middle of the stack at 5000 K, held it at 3200 K for 4.5 ps, cooled it to 1400 K in 9 ps and then to 100 K, and relaxed it. r²SCAN at 500 eV (PAW, Γ point, dipole correction) then relaxed it for up to 12 steps, towards 0.12 eV/Å. Atoms tagged 0 stayed where the potentials put them, and those tagged 2 moved as one body. The undoped stacks' and crystalline oxides' values were calculated beforehand in the DFT code, with the same PAW files. A threshold shift is the vacuum step of a blank, which is the same stack with a layer of HfO₂, less this stack's.", "check_against_measurements": "This method missed its check: for six elements, differences between mean shifts were 0.32 V off, where 0.25 was allowed and predicting no change gives 0.44. That supports a large change's direction, and not its size. The other quantities are unchecked.", "limits": "There is no silicon channel, gate metal or fixed charge, and the layer was put at the interface by hand. The potentials have no explicit long-range electrostatics. PET-MAD's energies favour large dipoles more than r²SCAN's do, so it probably exaggerates differences between layers. The slab's free faces can set its gap. The melt's height is fixed by an assumed volume for each oxide, which the added thickness mostly repeats.", "note": "This is one small glass. Its step scatters from glass to glass by 0.6 to 1.2 V, depending on the layer, so only the mean of many is a prediction. A state's shares are as the DFT code divides it among the atoms, and another division would give other shares.", "zero_of_the_shifts": "The blank only adds HfO₂ to HfO₂, which should shift nothing, yet its vacuum step lies 0.26 ± 0.05 V from that of the stack with no layer, for an unknown cause. So the zero of these shifts is unsure by about that much, and those from the blank were mostly more negative than the measured ones.", "threshold_shift_of_all_cells_V": {"mean": -0.512, "standard_error": 0.077, "cells": 128, "mean_from_the_stack_with_no_layer": -0.247}, "r2SCAN": {"vacuum_step_hafnia_less_silica_eV": -1.077, "slab_gap_eV": 3.999, "highest_filled_state_shares": {"O": 0.95, "Si": 0.0, "Hf": 0.05, "Mg": 0.0, "La": 0.0}, "lowest_empty_state_shares": {"O": 0.04, "Si": 0.0, "Hf": 0.0, "Mg": 0.0, "La": 0.96}, "threshold_shift_V": -0.213, "largest_force_left_eV_per_angstrom": 0.118, "dopants": {"La": {"effective_coordination_number": 5.47, "oxygen_bond_angstrom": 2.453, "share_of_its_oxygens_on_Si": 0.5, "share_of_its_oxygens_on_Hf": 0.55}, "Mg": {"effective_coordination_number": 4.19, "oxygen_bond_angstrom": 1.98, "share_of_its_oxygens_on_Si": 0.33, "share_of_its_oxygens_on_Hf": 0.89}}, "Si_O_Si_bridges": 41, "oxygens_on_one_Si": 14, "O_O_bonds": 0}, "structure_from_the_learned_potentials": {"cell_angstrom": [10.5, 10.5, 29.0], "elements": "O Si O Si O O O Si Si Si Si O O O O O O O Si O O O O O O O O Si Si O O O Si Si Si Si O O O O O Si O Si Si O O Si O O O Si Si Si O O Si O O O O O O O O O O Si Si O O Si O O O Hf Hf O O O O Hf Hf O O Hf O O O Hf Hf O Hf O O O O O O Hf Hf Hf O Hf Hf O O O O O O O O O Hf Hf Hf O O O O Hf Hf O O O Hf O O Hf O Hf Hf O Hf O O O O Hf O O O O Mg O O La Mg O La La O O O O O O O La Mg Mg", "tags": "000111001000100001110011001000101100001100001110000111111100111110111110122111221122221221111121112222111211111111122221222222111121212122122222111111111111111111", "positions_angstrom": [[5.39, 8.342, 5.907], [2.246, 3.444, 5.991], [2.34, 6.485, 7.975], [2.031, 8.824, 11.691], [8.954, 5.373, 10.691], [3.863, 6.393, 17.691], [1.194, 2.421, 5.273], [0.856, 8.887, 6.489], [7.735, 4.428, 10.141], [4.861, 2.137, 6.605], [2.404, 6.354, 6.346], [0.125, 1.775, 7.598], [9.47, 9.099, 10.694], [1.341, 10.381, 6.052], [5.27, 7.155, 8.222], [6.27, 3.005, 6.617], [5.158, 4.375, 8.466], [3.836, 3.977, 10.422], [1.712, 1.448, 11.45], [4.214, 6.322, 11.587], [3.773, 2.955, 5.698], [7.704, 4.504, 8.501], [0.423, 0.365, 14.642], [4.682, 4.121, 12.858], [3.962, 6.274, 5.977], [1.108, 8.76, 8.087], [2.308, 8.027, 10.289], [6.443, 4.4, 7.47], [5.823, 9.786, 6.52], [7.312, 9.922, 5.932], [7.54, 0.316, 10.383], [1.628, 7.661, 5.751], [3.511, 6.631, 16.113], [7.031, 1.708, 10.99], [0.986, 2.712, 8.578], [5.941, 8.342, 9.078], [6.418, 5.698, 6.478], [5.719, 9.681, 8.149], [1.713, 10.349, 11.359], [0.928, 8.136, 12.634], [4.353, 1.982, 8.156], [0.433, 1.247, 6.095], [5.031, 0.62, 6.047], [8.786, 10.09, 6.484], [0.223, 1.86, 14.062], [5.18, 8.518, 10.47], [3.464, 8.711, 12.457], [1.553, 7.498, 8.988], [9.752, 8.802, 6.221], [9.444, 0.815, 5.633], [1.853, 4.984, 5.656], [4.843, 4.835, 11.442], [0.05, 5.188, 10.191], [4.687, 7.856, 11.843], [0.475, 1.957, 12.417], [6.687, 1.662, 12.58], [5.808, 8.107, 14.561], [5.618, 2.197, 10.315], [0.121, 3.906, 9.225], [8.699, 10.322, 8.1], [7.523, 8.281, 9.346], [6.382, 4.972, 10.874], [8.565, 9.498, 17.986], [0.259, 6.627, 9.464], [1.594, 1.956, 9.89], [2.088, 3.343, 7.59], [0.935, 5.137, 11.498], [8.423, 9.663, 9.608], [4.654, 3.078, 9.323], [8.062, 2.914, 10.618], [7.306, 7.755, 14.984], [5.295, 6.881, 6.621], [8.959, 0.542, 19.854], [7.852, 0.552, 23.723], [7.523, 9.302, 21.909], [10.454, 5.984, 19.569], [4.905, 0.541, 16.314], [9.066, 7.348, 19.328], [10.292, 0.557, 23.672], [4.995, 9.308, 21.713], [2.869, 10.434, 16.41], [10.208, 2.164, 19.552], [1.161, 4.052, 22.198], [2.601, 4.051, 23.725], [5.042, 7.556, 23.671], [8.997, 5.802, 23.298], [6.107, 2.255, 17.937], [7.851, 4.052, 23.727], [2.274, 2.302, 21.91], [1.135, 9.526, 15.908], [5.241, 5.645, 19.384], [3.688, 1.855, 17.727], [7.19, 2.023, 14.679], [6.303, 0.615, 20.049], [2.602, 0.551, 23.724], [1.116, 5.975, 17.906], [5.881, 7.914, 12.919], [1.022, 1.971, 18.04], [7.524, 2.303, 21.911], [3.746, 5.801, 23.299], [3.747, 9.3, 23.298], [6.411, 4.053, 22.199], [7.358, 3.737, 15.545], [7.534, 0.75, 18.306], [9.94, 9.305, 19.489], [2.274, 9.302, 21.91], [6.585, 5.563, 17.977], [5.836, 7.579, 19.941], [0.796, 9.478, 17.888], [6.217, 4.01, 20.113], [9.355, 5.483, 16.672], [0.563, 4.038, 19.949], [8.696, 2.569, 18.313], [3.28, 9.039, 18.825], [4.891, 2.381, 19.525], [1.16, 0.552, 22.199], [8.997, 2.302, 23.3], [10.292, 4.057, 23.668], [10.246, 2.309, 21.714], [5.794, 9.927, 17.834], [7.852, 7.552, 23.724], [1.161, 7.552, 22.196], [8.997, 9.302, 23.299], [2.601, 7.55, 23.722], [10.245, 9.311, 21.713], [10.245, 5.811, 21.713], [5.0, 9.454, 19.635], [0.955, 0.437, 20.072], [10.191, 8.104, 15.64], [2.377, 0.409, 18.513], [2.274, 5.8, 21.91], [0.468, 6.34, 15.858], [6.411, 7.552, 22.198], [3.754, 0.71, 19.962], [6.41, 0.551, 22.198], [3.799, 4.121, 19.245], [7.524, 5.801, 21.912], [10.292, 7.557, 23.669], [1.076, 7.561, 20.05], [3.746, 2.301, 23.3], [4.996, 2.308, 21.716], [5.041, 4.056, 23.671], [5.042, 0.553, 23.67], [4.995, 5.81, 21.715], [7.332, 3.809, 17.528], [5.215, 9.524, 15.021], [2.582, 5.383, 15.528], [7.814, 7.426, 17.185], [9.155, 4.271, 15.05], [2.273, 7.749, 16.125], [9.42, 7.487, 12.322], [2.14, 4.346, 13.222], [4.749, 6.967, 15.161], [7.236, 0.778, 16.147], [5.119, 1.867, 14.816], [9.198, 2.396, 14.245], [10.403, 5.545, 14.129], [1.166, 2.957, 14.812], [2.97, 2.042, 12.231], [2.334, 3.763, 17.481], [4.736, 2.153, 12.908], [2.241, 7.556, 18.364]]}, "structure_after_r2SCAN": {"cell_angstrom": [10.5, 10.5, 29.0], "elements": "O Si O Si O O O Si Si Si Si O O O O O O O Si O O O O O O O O Si Si O O O Si Si Si Si O O O O O Si O Si Si O O Si O O O Si Si Si O O Si O O O O O O O O O O Si Si O O Si O O O Hf Hf O O O O Hf Hf O O Hf O O O Hf Hf O Hf O O O O O O Hf Hf Hf O Hf Hf O O O O O O O O O Hf Hf Hf O O O O Hf Hf O O O Hf O O Hf O Hf Hf O Hf O O O O Hf O O O O Mg O O La Mg O La La O O O O O O O La Mg Mg", "tags": "000111001000100001110011001000101100001100001110000111111100111110111110122111221122221221111121112222111211111111122221222222111121212122122222111111111111111111", "positions_angstrom": [[5.39, 8.342, 5.907], [2.246, 3.444, 5.991], [2.34, 6.485, 7.975], [2.067, 8.788, 11.766], [8.978, 5.382, 10.689], [4.116, 6.139, 17.259], [1.194, 2.421, 5.273], [0.856, 8.887, 6.489], [7.791, 4.428, 10.125], [4.861, 2.137, 6.605], [2.404, 6.354, 6.346], [0.125, 1.775, 7.598], [9.481, 9.026, 10.742], [1.341, 10.381, 6.052], [5.27, 7.155, 8.222], [6.27, 3.005, 6.617], [5.158, 4.375, 8.466], [3.846, 3.93, 10.408], [1.819, 1.356, 11.332], [4.192, 6.261, 11.47], [3.773, 2.955, 5.698], [7.704, 4.504, 8.501], [0.53, 0.286, 14.376], [4.742, 4.062, 12.786], [3.962, 6.274, 5.977], [1.108, 8.76, 8.087], [2.184, 7.905, 10.398], [6.443, 4.4, 7.47], [5.823, 9.786, 6.52], [7.312, 9.922, 5.932], [7.578, 0.278, 10.322], [1.628, 7.661, 5.751], [3.786, 6.388, 15.683], [7.126, 1.696, 10.87], [0.986, 2.712, 8.578], [5.941, 8.342, 9.078], [6.418, 5.698, 6.478], [5.719, 9.681, 8.149], [1.748, 10.268, 11.272], [1.087, 8.33, 12.97], [4.353, 1.982, 8.156], [0.433, 1.247, 6.095], [5.031, 0.62, 6.047], [8.786, 10.09, 6.484], [0.326, 1.798, 13.903], [5.042, 8.571, 10.365], [3.546, 8.639, 12.443], [1.553, 7.498, 8.988], [9.752, 8.802, 6.221], [9.444, 0.815, 5.633], [1.853, 4.984, 5.656], [4.893, 4.804, 11.389], [0.04, 5.26, 10.117], [4.691, 7.785, 11.703], [0.632, 1.994, 12.278], [6.808, 1.644, 12.448], [6.1, 7.927, 14.17], [5.693, 2.205, 10.254], [0.121, 3.906, 9.225], [8.699, 10.322, 8.1], [7.512, 8.258, 9.351], [6.422, 4.938, 10.847], [8.858, 9.254, 17.447], [0.205, 6.623, 9.273], [1.665, 1.912, 9.812], [2.088, 3.343, 7.59], [1.007, 5.3, 11.368], [8.476, 9.594, 9.618], [4.677, 3.064, 9.304], [8.154, 2.904, 10.539], [7.654, 7.577, 14.452], [5.295, 6.881, 6.621], [9.208, 0.253, 19.347], [8.097, 0.262, 23.161], [7.769, 9.012, 21.348], [10.603, 5.674, 18.932], [5.131, 0.308, 15.927], [9.262, 7.139, 18.869], [10.538, 0.267, 23.11], [5.24, 9.018, 21.152], [3.089, 10.175, 15.84], [10.436, 1.878, 19.019], [1.407, 3.762, 21.637], [2.846, 3.76, 23.163], [5.287, 7.266, 23.11], [9.243, 5.512, 22.737], [6.269, 1.884, 17.417], [8.097, 3.762, 23.165], [2.52, 2.012, 21.349], [1.392, 9.252, 15.271], [5.39, 5.388, 18.899], [3.868, 1.558, 17.258], [7.32, 1.989, 14.463], [6.533, 0.328, 19.518], [2.847, 0.261, 23.163], [1.496, 5.688, 17.466], [6.052, 7.718, 12.552], [1.215, 1.656, 17.502], [7.769, 2.013, 21.35], [3.992, 5.511, 22.738], [3.992, 9.01, 22.736], [6.657, 3.763, 21.638], [7.52, 3.667, 15.394], [7.8, 0.459, 17.812], [10.216, 9.018, 18.955], [2.519, 9.012, 21.348], [6.766, 5.367, 17.551], [6.077, 7.311, 19.409], [1.068, 9.153, 17.314], [6.465, 3.7, 19.51], [9.676, 5.33, 16.656], [0.772, 3.76, 19.369], [8.886, 2.316, 17.853], [3.559, 8.769, 18.236], [5.064, 2.076, 19.021], [1.406, 0.262, 21.637], [9.243, 2.012, 22.738], [10.538, 3.767, 23.107], [10.492, 2.019, 21.153], [6.115, 9.566, 17.326], [8.098, 7.262, 23.162], [1.407, 7.262, 21.635], [9.242, 9.012, 22.737], [2.847, 7.26, 23.161], [10.491, 9.021, 21.151], [10.49, 5.521, 21.151], [5.237, 9.178, 19.102], [1.195, 0.134, 19.526], [10.335, 7.848, 15.247], [2.574, 0.096, 17.971], [2.519, 5.51, 21.348], [0.71, 6.154, 15.571], [6.656, 7.262, 21.637], [3.96, 0.391, 19.45], [6.656, 0.261, 21.636], [4.003, 3.818, 18.765], [7.77, 5.511, 21.351], [10.538, 7.267, 23.108], [1.252, 7.275, 19.489], [3.992, 2.011, 22.739], [5.242, 2.018, 21.154], [5.287, 3.766, 23.11], [5.288, 0.263, 23.109], [5.24, 5.52, 21.153], [7.41, 3.548, 17.374], [5.541, 9.353, 14.577], [2.874, 5.153, 15.066], [7.918, 7.247, 16.859], [9.348, 4.079, 15.023], [2.532, 7.481, 15.66], [9.439, 7.508, 12.691], [2.198, 4.181, 12.895], [5.107, 6.79, 14.861], [7.506, 0.536, 15.688], [5.258, 1.757, 14.597], [9.312, 2.32, 14.036], [10.453, 5.358, 13.949], [1.242, 2.89, 14.696], [3.116, 1.886, 12.082], [2.532, 3.464, 16.968], [4.867, 2.089, 12.731], [2.469, 7.325, 17.897]]}, "run_times": ["melt and quench of 2 cells with the learned potential PET-MAD, 64 runs (162 atoms): 2,331 to 4,431 s each on 4 vCPUs (AMD EPYC, Intel Xeon).", "r²SCAN relaxation, 128 runs (162 atoms): 132 to 919 s each on 16 vCPUs (AMD EPYC, Intel Xeon).", "HSE06 single point, 4 runs (162 atoms): 407 to 680 s each on 16 vCPUs (AMD EPYC, Intel Xeon)."]}